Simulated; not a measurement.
{"fragment": "Ta(HCl)NCl4", "formula": "TaHNCl5", "face": "ε-TaN(10-11)", "about": "Part of a network of reactions for the thermal atomic layer deposition of TaN on itself. The slab was cut from the crystal at rev-vdW-DF2's lattice (a = 5.210, c = 2.913 Å), and is 9.2 Å thick, with its lowest 58% of atoms held and N outermost. In rev-vdW-DF2 it had the lowest surface energy of 12 endings with the film's own formula, of 4 low-index faces that aren't polar, each in its smallest cell. In rev-vdW-DF2's tests of this slab with Cl, CO and an adatom, a finer k-mesh than the energies' moved an energy of adsorption by up to 0.02 eV (0.7%), a wider cell (where the site was the same) by 0.006 eV (0.3%), and more held layers by 0.03 eV (1.1%), where the percentages are of those energies' mean size. Vibrations are taken on a rigid slab, so by the reduced mass the stretch of a bond to one of its N, other than H's, can be a quarter or more too low. The film is taken to be this form of the crystal, though it may grow in another, or be amorphous.", "method": "Plane-wave PAW DFT. rev-vdW-DF2 made the structures and vibrations, from starts that learned potentials proposed, and r²SCAN+rVV10, optB88-vdW and RPBE are single points on those structures. optB88-vdW is close kin to rev-vdW-DF2, so their agreement shows little, and RPBE has no dispersion, so it binds large fragments too weakly. A star marks what is adsorbed. Each fragment is alone in its cell on a clean face, where a film that grows is crowded and rough. Energies are electronic, with no zero-point energy unless they say so. The slab is Ta48N48, with its lowest 56 atoms held, in a cell of 1.12 nm² by 27.5 Å, with a dipole correction. Its k-mesh is 2×2 shifted for structures and 3×3 shifted for energies, which are extrapolated from a Gaussian smearing of 0.2 eV. Each energy had a search for lower electronic states. rev-vdW-DF2's also tested for a magnet, and the other methods have spin only where it found one. Free molecules and solids were relaxed in rev-vdW-DF2 too, in cells and meshes of their own, and each method has one cutoff for them and the slab. Atoms count as bonded within 1.22 times the sum of their covalent radii plus 0.1 Å, and hollows of different stacking aren't told apart. Wavenumbers are with the slab held still, so by the reduced mass the stretch of a bond to one of its atoms is too low, by up to about half where that atom is much the lighter.", "search": "The learned potential PET-MAD relaxed 112 starts, which were made by docking it at random sites. It then tried 96 changes to the lowest. Another learned potential relaxed 144 more starts. DFT relaxed 5 of the proposed structures.", "known_errors": ["Against 9 binding energies of H, O and small molecules on Ru, Rh and Ir, derived from measurements, the mean absolute error was 0.33 eV (29% of the mean size) in rev-vdW-DF2, 0.49 (43%) in r²SCAN+rVV10, 0.33 (29%) in optB88-vdW and 0.29 (25%) in RPBE. In rev-vdW-DF2, all of them were too strong. RPBE's error is mostly that of NH₃ and two alkanes, which it binds too weakly or not at all. In rev-vdW-DF2, 7 differences between them of over 0.2 eV (0.61 on average) were 25% off, and 100% had the right sign. So rev-vdW-DF2 missed our pass mark (0.2 eV and 25%, with differences under 50% off and 85% right in sign). Trends between faces are barely tested. No measured case had a halogen, a precursor or a large ligand, or was on Mo or a compound.", "In all 26 whole reactions that were checked against tabulated enthalpies (of metal halides, carbonyls and RuO₄), all four methods put the way from the gaseous precursor to the film too far uphill, by a mean 1.6 to 1.9 eV a molecule (47% to 57% of the mean size). Their spread doesn't show this error, and how it's shared among the steps is unknown.", "A random 75 early fragments were searched again, about three times as hard and from another seed. In rev-vdW-DF2 that found a state over 0.1 eV lower (3% of a mean formation energy) in 6 of them, by at most 0.8 eV. The larger ones among them had had about 50 to 65 starts on PET-MAD, where later ones have 112."], "first_starts_that_became_something_else_on_PET-MAD": {"TaNCl3* + 2 Cl* + H*": 28, "TaNCl2* + HCl* + 2 Cl*": 18, "TaNCl2* + 3 Cl* + H*": 14, "TaNCl4* + Cl* + H*": 13, "others": 33}, "formation_energy_eV": {"reaction": "Ta(solid) + 5 HCl(g) + NH3(g) → Ta(HCl)NCl4* + 3.5 H2(g)", "rev-vdW-DF2": -7.36, "r²SCAN+rVV10": -7.97, "optB88-vdW": -7.93, "RPBE": -5.34, "range": "2.63 eV, 37% of their mean size (0.61 eV without RPBE)", "signs": "agree"}, "in_rev-vdW-DF2": {"bonded": "Ta to 1 Ta; Cl to 1 Ta (×2); N to 2 Ta", "bonds_to_the_slab_Å": {"Ta1–Ta(s)": [3.28], "Cl5–Ta(s)": [2.8], "Cl7–Ta(s)": [2.57], "N8–Ta(s)": [2.09, 2.18]}, "own_bonds_Å": {"Ta1–Cl2": 3.04, "Cl2–H3": 1.3, "Ta1–Cl4": 2.31, "Ta1–Cl5": 2.46, "Ta1–Cl6": 2.35, "Ta1–Cl7": 2.46, "Ta1–N8": 1.81}, "bader_charge_e": -1.35, "bader_charges_e": {"Ta1": 2.33, "Cl2": -0.29, "H3": 0.31, "Cl4": -0.54, "Cl5": -0.63, "Cl6": -0.58, "Cl7": -0.6, "N8": -1.37}, "work_function_eV": {"clean": 4.28, "with_it": 4.35}, "d_band_centre_of_the_bonded_atoms_when_clean_eV": 0.94, "largest_move_of_a_slab_atom_Å": 0.16, "wavenumbers_cm-1": "30 35 41 56 63 83 85 100 107 118 137 159 170 203 218 263 293 317 346 359 362 451 906 2737", "structure_Å": "Ta1 0.00 0.00 2.33; Cl2 -1.25 0.29 5.08; H3 -0.17 0.99 5.28; Cl4 0.99 -1.90 3.21; Cl5 -2.02 -1.34 1.88; Cl6 1.56 1.43 3.35; Cl7 -1.41 1.98 1.94; N8 0.45 0.00 0.58; Ta(s) -0.44 1.72 -0.43; Ta(s) -2.63 -0.99 -0.83; Ta(s) 0.90 -0.98 -1.21"}, "doubts": ["Some of these results are doubtful; see the notes after them."], "notes_on_the_results": {"doubts": ["In DFT 4 of its 5 starts didn't stay whole, and the lowest of those became TaNCl3* + HCl* + Cl*, so this minimum may be a high and short-lived one, whose energy is no guide to how strongly the face binds it."]}, "run_times": ["a search for a fragment's poses with the learned potential PET-MAD (104 atoms): 1,110 s on 16 vCPUs (AMD EPYC).", "relaxations with a learned potential, and not DFT (104 atoms): 44 s on one shared H100.", "rev-vdW-DF2 relaxation of a slab, 6 runs (96 to 104 atoms): 72 to 1,465 s each on 16 vCPUs (AMD EPYC, Intel Xeon).", "rev-vdW-DF2 single point on a slab, with a search for lower electronic states, 3 runs (96 to 104 atoms): 88 to 674 s each on 16 vCPUs (AMD EPYC, Intel Xeon).", "r²SCAN+rVV10 single point on a slab, with a search for lower electronic states, 2 runs (96 to 104 atoms): 277 to 280 s each on 16 vCPUs (AMD EPYC).", "optB88-vdW single point on a slab, with a search for lower electronic states, 2 runs (96 to 104 atoms): 99 to 127 s each on 16 vCPUs (AMD EPYC, Intel Xeon).", "RPBE single point on a slab, with a search for lower electronic states, 2 runs (96 to 104 atoms): 82 to 103 s each on 16 vCPUs (AMD EPYC, Intel Xeon).", "rev-vdW-DF2 force constants of an adsorbate by finite differences in the DFT code, 2 runs (104 atoms): 578 to 2,099 s each on 16 vCPUs (AMD EPYC, Intel Xeon)."]}